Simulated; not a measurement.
{"formula": "CoAsS", "space_group": "P2_13", "property": "Pockels effect", "method": {"name": "r²SCAN perturbation theory for χ⁽²⁾, the Raman tensors, the Born charges and the vibrations at Γ, in a clamped cell at 0 K and at low optical frequency", "program": "The DFT code, with our own scripts for combining those by Veithen, Gonze and Ghosez's formula", "known_error": "In our tests on three crystals whose gaps in r²SCAN are under 1.5 eV, CdSe's r was 0.9 times the measured one, GaAs's 1.4 times, and CuCl's had the wrong sign."}, "notes": ["r is in Voigt's notation, with x, y and z along a, b and c. Symmetry gives the entries that aren't listed, and all change sign in the inverted crystal.", "Each largest value is over all polarisations of the light and directions of the field. The field's sense, which isn't given, is the one that makes r positive, and its parts' signs follow that.", "A field E changes the refractive index n by −n³rE/2.", "A direction in square brackets is a lattice vector's.", "The remaining notes are on the crystal's structure and ground state.", "A real form can lie above another if it is made at high pressure or temperature. DFT can also misrank two forms, as r²SCAN puts rutile above anatase, and hcp Co above bcc.", "The gap in r²SCAN is typically 20 to 30% too narrow, by our tests."], "caution": "The crystal's structure or ground state is in some doubt; see the notes after the results.", "values": {"largest_r_pm_per_V": 0.18, "largest_n3r_pm_per_V": 15.0, "largest_n3r_over_the_permittivity_along_the_field_pm_per_V": 0.65, "of_the_largest_r": {"light_polarised": "along [111]", "field": "along [111]", "electrons_part_pm_per_V": 0.14, "ions_part_pm_per_V": 0.04, "clamped_permittivity_along_the_field": 22.9, "vibrations_that_give_most": [{"frequency_cm-1": 261, "part_pm_per_V": 0.13, "kinetic_energy": "79% on Co and 14% on As"}, {"frequency_cm-1": 357, "part_pm_per_V": -0.08, "kinetic_energy": "55% on S and 42% on Co"}]}, "r_pm_per_V": {"r41": 0.16}, "electrons_parts_pm_per_V": {"r41": 0.12}, "ions_parts_pm_per_V": {"r41": 0.04}, "refractive_index": 4.336}, "structure": {"cell": {"a": 5.561}, "sites": [["Co", "4a", 0.0065, 0.0065, 0.0065], ["As", "4a", 0.3798, 0.3798, 0.3798], ["S", "4a", 0.6176, 0.6176, 0.6176]], "relaxed_in": "r²SCAN", "starting_structure": "a calculated one from the Materials Project"}, "ground_state": {"method": "r²SCAN", "program": "dft", "energy_above_hull_meV_per_atom": 12, "magnetic_order": "none"}, "notes_on_the_results": {"notes": ["The electrons' response keeps r²SCAN's own gap, which is about 1.4 eV on its k-mesh, though a mesh can miss the band edges. The cell is clamped, as above its acoustic resonances, so the part that a piezoelectric strain adds is left out.", "The product n³r is largest for about the same light and field as r.", "The ratio of n³r to the clamped permittivity along the field is largest for about the same light and field as r.", "The remaining notes are on the crystal's structure and ground state.", "The crystal lies 12 meV per atom above another structure of this formula, one from the Materials Project in space group Pmn2_1."]}, "run_times": {"this_property": ["r²SCAN DFPT Raman tensors and χ⁽²⁾ with their ground state (12 atoms, 4×4×4 k-mesh, 7×7×7 k-mesh for the density and further k-points of its own for the field's response): 75 s on 16 vCPUs (AMD EPYC).", "r²SCAN DFPT Γ-point phonons, permittivity and Born charges with their ground state (12 atoms, 128 k-points, further k-points of its own for the field's response): 57 s on 16 vCPUs (Intel Xeon).", "Together these used 35 vCPU-minutes."]}}